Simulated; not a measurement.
{"formula": "BaWF6", "space_group": "C2/m", "property": "effective masses", "method": {"name": "r²SCAN+U without spin–orbit coupling or phonons, as the bare bands' conductivity masses, averaged over each edge's carriers at 300 K", "program": "The DFT code and BoltzTraP2 26.3.1"}, "notes": ["A carrier's mass is the harmonic mean over directions.", "The distance to the next band is the least at one k-point, among the states within 0.1 eV of the edge.", "A density-of-states mass is that of one band with both spins which would hold as many carriers.", "Spin–orbit coupling on its heavy atoms can change the masses markedly.", "The moments are held in their order, which a real crystal may have lost at 300 K. Another order, even of nearly the same energy, can halve or double a heavy mass.", "Values are capped at 50 mₑ. A heavier mass is only rough, and the interpolation's noise can make it far too light.", "These masses can depend strongly on the U, and with the same U two codes differed by a quarter in one of our tests. Real carriers in such a crystal may hop as small polarons, which are left out.", "Coordinates of k are in the reciprocal axes of the conventional cell.", "The remaining notes are on the crystal's structure and ground state.", "The gap in r²SCAN+U may be too narrow, but a U on Mo or W can also open a gap in a crystal that is really a metal.", "The magnetic orders were compared without spin–orbit coupling, which is strong on W, and can change which is lowest.", "r²SCAN+U can choose the wrong magnetic order, or give one to a crystal that really has none.", "With a U, an order of the d orbitals can distort a crystal far more than it really does."], "caution": "Some of these results are doubtful; see the notes after them.", "structure": {"cell": {"a": 6.744, "b": 7.621, "c": 4.789, "beta": 101.02}, "sites": [["Ba", "2a", 0, 0, 0], ["W", "2d", 0, 0.5, 0.5], ["F", "4i", 0.2111, 0, 0.5643], ["F", "8j", 0.1077, 0.3231, 0.7836]], "relaxed_in": "r²SCAN+U (U = 3 eV on W)", "starting_structure": "a calculated one, made by putting other elements into a structure from the Materials Project or the Crystallography Open Database and relaxing it with the learned potential PET-OMat"}, "values": {"electron_mass_mₑ": "over 50", "electron_masses_by_direction_mₑ": {"at 2° from the normal to the ab plane": 40, "along b": 47, "at 2° from a": "over 50"}, "electron_density_of_states_mass_mₑ": 18, "effective_density_of_conduction_states_at_300_K_per_cm3": 1.9e+21, "conduction_bottom_at": "zone-boundary point k = (0.5, 0.5, −0.5)", "distance_to_the_next_conduction_band_of_its_spin_eV": 2.36, "distance_to_the_conduction_bottom_of_the_other_spin_eV": 0.99, "hole_mass_mₑ": 31, "hole_masses_by_direction_mₑ": {"at 4° from c": 16, "at 4° from the normal to the bc plane": 36, "along b": "over 50"}, "hole_density_of_states_mass_mₑ": 20, "effective_density_of_valence_states_at_300_K_per_cm3": 2.2e+21, "valence_top_at": "Γ", "distance_to_the_next_valence_band_of_its_spin_eV": 0.0, "distance_to_the_valence_top_of_the_other_spin_eV": "over 3"}, "ground_state": {"method": "r²SCAN+U", "program": "dft", "energy_above_hull_meV_per_atom": 0, "magnetic_order": "ferromagnetic", "kind_of_order_is_decided_in_this_method": false}, "notes_on_the_results": {"notes": ["Electrons, whose edge lies at the zone-boundary point k = (0.5, 0.5, −0.5): 40.1 mₑ at 2° from the normal to the ab plane, 47.3 along b and 150 at 2° from a, with a harmonic mean of 57. Their density-of-states mass, that of one band with both spins which would hold as many carriers as all their valleys do, is 17.8 mₑ. At the edge's own wavevector, the next band of its spin lies 3.26 eV higher. Among the states within 0.1 eV of the edge, that vertical distance falls to about 2.36 eV. The other spin's edge lies about 0.99 eV higher.", "Holes, whose edge lies at Γ: 16.4 mₑ at 4° from c, 35.7 at 4° from the normal to the bc plane and 130 along b, with a harmonic mean of 31.1. Their density-of-states mass, that of one band with both spins which would hold as many carriers as all their valleys do, is 19.9 mₑ. At the edge's own wavevector, the next band of its spin lies 0.15 eV lower. Among the states within 0.1 eV of the edge, that vertical distance falls to zero. The other spin's edge lies about 3.17 eV lower.", "The remaining notes are on the crystal's structure and ground state.", "The crystal's relaxation began in space group R-3m with 8 atoms in the primitive cell, and didn't keep that symmetry.", "Learned potentials relaxed some other structures of this formula and put them higher, and DFT didn't calculate them, so one may still be lower.", "The lowest calculated mixture of competing phases rests on the fitted energy of W, with which that metal's compounds are usually off by 0.1 eV for each of its atoms, and seldom by over 0.3. Alloys and other metal-rich compounds of W are left out in r²SCAN+U, and one of them might lower the mixture.", "The magnetic order is undecided, since the lowest states are too close to rank with confidence.", "The gap depends on the order: in r²SCAN+U and on the same k-points, another state, with opposed spins and no net moment, has a gap that is 0.05 eV wider."], "on_the_method": {"known_error": "We have no test on magnets or on bands as narrow as its electrons' and holes', whose masses depend strongly on the functional and the U, and whose real carriers often hop as small polarons."}}, "run_times": {"this_property": ["r²SCAN+U single point with band energies, 5 runs (8 atoms, 360 k-points, spin-polarised): from 10 s (bands at 1 k-point) to 28 s (bands at 320 k-points) on 16 vCPUs (AMD EPYC), summing to 92 s.", "BoltzTraP2, band interpolation and Boltzmann transport (8 atoms, 3 bands, 292 irreducible k-points): 4 s on 4 vCPUs (AMD EPYC).", "Together these used 25 vCPU-minutes."]}}